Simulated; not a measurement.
{"material": "amorphous Ti₅₅N₂₅Si₂₀", "nominal_atomic_percent": {"N": 25, "Si": 20, "Ti": 55}, "how_its_cells_were_made": "The learned potential PET-MAD-S 1.6 cooled 6 melts of about 100 atoms (starting temperature 2700 to 3100 K) at 60 to 200 K/ps, with its pressure corrected to DFT's, to 45% of their starting temperature, and then to 300 K in a few ps. VASP, in r²SCAN at one k-point, without spin, then relaxed each glass's atoms and volume at 0 K. Springs keep nitrogen atoms from pairing while a cell is hot, so a real melt might lose that nitrogen as gas. So fast a quench leaves more disorder than a real glass has, and the composition may really crystallise or unmix. A quench can leave far fewer Si–N bonds than a sputtered film has.", "cell": "Number 2 of 6. One cell's values scatter about the glass's.", "atoms_in_the_cell": {"N": 26, "Si": 20, "Ti": 56}, "structure": {"method": "A learned potential's quench, relaxed in r²SCAN by VASP.", "cubic_cell_side_angstrom": 10.974, "positions_angstrom": {"N": [[10.34, 7.95, 7.33], [8.11, 1.51, 10.46], [2.0, 5.1, 5.9], [7.59, 3.6, 4.27], [3.53, 7.7, 6.9], [4.88, 5.07, 7.1], [4.01, 6.44, 9.47], [5.11, 3.68, 9.68], [5.89, 8.82, 10.49], [5.81, 8.74, 4.85], [2.45, 3.77, 8.46], [3.95, 5.26, 1.12], [5.41, 3.0, 5.54], [4.61, 6.09, 4.79], [10.17, 0.86, 2.75], [9.49, 6.73, 5.29], [5.3, 10.48, 1.91], [4.25, 10.73, 4.24], [0.28, 10.0, 4.1], [5.61, 0.71, 10.16], [1.19, 6.43, 8.42], [2.84, 8.77, 4.55], [7.25, 3.02, 1.79], [1.44, 6.46, 3.49], [4.77, 2.37, 1.62], [7.81, 0.13, 2.26]], "Si": [[7.53, 0.44, 7.51], [10.11, 4.37, 2.49], [10.24, 3.32, 6.82], [8.05, 4.07, 7.52], [0.56, 0.17, 7.39], [8.79, 5.49, 9.3], [2.9, 0.61, 7.05], [9.29, 9.17, 10.59], [0.86, 4.22, 0.58], [7.35, 5.78, 0.23], [2.82, 10.08, 8.96], [0.14, 2.11, 10.65], [8.62, 7.66, 2.0], [0.35, 8.29, 0.85], [2.2, 2.21, 4.12], [8.43, 10.63, 5.47], [6.37, 7.27, 2.38], [2.21, 1.0, 0.48], [6.85, 9.04, 7.51], [2.7, 8.63, 1.15]], "Ti": [[6.48, 1.21, 1.1], [4.4, 3.18, 7.73], [5.76, 2.95, 3.37], [0.56, 10.36, 10.07], [4.31, 2.05, 10.58], [5.42, 7.07, 6.33], [1.58, 8.39, 7.47], [9.27, 9.97, 3.19], [3.81, 0.8, 2.51], [6.37, 4.8, 5.56], [3.82, 4.23, 5.2], [10.33, 6.66, 3.49], [0.22, 6.03, 6.6], [4.28, 9.44, 5.9], [3.13, 3.52, 1.96], [10.36, 8.72, 5.46], [0.44, 2.27, 2.24], [5.05, 0.31, 8.23], [4.38, 1.38, 5.32], [9.93, 6.07, 0.51], [9.42, 9.63, 7.92], [8.71, 3.35, 0.39], [2.06, 6.19, 1.59], [9.55, 1.64, 8.78], [2.09, 1.8, 9.06], [7.62, 4.93, 2.68], [8.46, 1.98, 3.11], [3.01, 5.76, 7.66], [0.81, 10.68, 2.13], [2.19, 7.44, 9.92], [3.35, 4.66, 10.21], [8.44, 6.82, 7.06], [2.09, 10.66, 4.8], [7.23, 10.58, 9.8], [4.73, 5.59, 2.95], [9.11, 4.68, 5.02], [7.31, 2.22, 5.79], [7.66, 7.95, 4.56], [1.37, 8.44, 3.35], [6.96, 9.41, 1.28], [0.53, 4.51, 9.06], [1.72, 3.04, 6.59], [5.86, 5.4, 8.87], [6.33, 10.67, 3.81], [2.78, 6.85, 5.1], [10.6, 1.0, 4.83], [4.63, 8.3, 8.72], [5.7, 4.01, 0.75], [6.74, 2.41, 9.27], [9.31, 0.52, 0.77], [4.8, 7.08, 0.33], [7.44, 7.75, 9.68], [1.22, 4.58, 4.06], [10.51, 7.37, 9.2], [4.47, 10.12, 0.07], [4.37, 8.97, 3.12]]}}, "density": {"method": "The volume that VASP's r²SCAN gave after the learned potential's quench.", "known_error": "Against 31 measured amorphous metals it was 3% high on average, and its root-mean-square error in a change was 9%.", "g_per_cm3": 4.53}, "resistivity": {"method": "Calculated by the Kubo–Greenwood formula, in r²SCAN without spin, by our plane-wave PAW DFT code, at 500 eV on a shifted 3×3×3 mesh. The formula's delta function is broadened to a half-width of 0.1 eV at 1/e of its height. The conductivity is averaged over the axes. The structure is VASP's relaxed one, with no thermal motion, so the temperature enters only by the Fermi function. Spin–orbit coupling, localisation beyond the cell, and a real sample's impurities, voids and surfaces are left out.", "known_error": "It narrowly missed our bar on 93 measured amorphous metals with under 40% of Mn, Fe and Co. It was about 10% low on average, and the root-mean-square error of the logarithm was 26% (32% among films), against 53% for one constant. By a split made afterwards, the 71 that are based on transition metals give 21% against 28%, with 83% of clearly different pairs in the right order, where our bar is 85%. All ten that measure over 300 µΩ cm came out at 0.4 to 0.7 of that. Only one of the 93 held nitrogen, and none was a boride or phosphide of an early transition metal.", "at_300_k_microohm_cm": 223.0, "at_other_broadenings_microohm_cm": {"0.05 eV": 254.0, "0.2 eV": 220.0, "0.4 eV": 211.0}, "notes_on_the_results": {"cautions": ["The ten checked alloys that were calculated at over 200 µΩ cm came out at 0.5 to 1.4 of their measured values, and mostly too low."]}}, "density_of_states": {"method": "Our sums over the same levels, in r²SCAN without spin, by our plane-wave PAW DFT code, each broadened by exp(−x²/s²) with s = 0.15 eV, and counting both spins.", "known_error": "It wasn't checked against measurements. A measured Sommerfeld coefficient is larger than the bare one, by the electrons' coupling to vibrations and spins.", "at_the_fermi_level_per_ev_and_atom": 0.53}, "run_times": ["r²SCAN ground state and Kubo–Greenwood sums in our DFT code (102 atoms): 148 s on 16 vCPUs (AMD EPYC)."]}